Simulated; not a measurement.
{"title": "SnCl₄(g) + H* → SnCl₃* + HCl(g), at a surface Ge atom next to Si on H-covered Si(001)-2×1", "sort": "exchange with a surface group", "process": "epitaxy on Si from the vapour, or its doping, pretreatment or contamination", "equation": "SnCl₄(g) + H* → SnCl₃* + HCl(g)", "surface": "H-covered Si(001)-2×1: rows of dimers, eight to a cell. Each dangling bond bears H. The site is the two atoms of one dimer (Ge and Si), which each bear H. The step takes place at the first of those two atoms. In the equation, * marks a group on the surface.", "molecules": ["tin tetrachloride"], "series": [{"series": "exchange with a surface group, as the reaction changes (crystal: Si; face: (001)-2×1; cover of the other sites: H; at a surface Ge atom next to Si)", "what_changes": "the reaction", "here": "SnCl₄(g) + H* → SnCl₃* + HCl(g)"}, {"series": "exchange with a surface group, as the site's atoms change (reaction: SnCl₄(g) + H* → SnCl₃* + HCl(g); crystal: Si; face: (001)-2×1; cover of the other sites: H)", "what_changes": "the site's atoms", "here": "at a surface Ge atom next to Si"}], "method": {"slab": "The slab has 7 atomic layers, and was built at the bulk's r²SCAN+rVV10 lattice constants. Its lowest two layers are held, as is the underside's ending of H. The top's reconstruction and cover were chosen, and weren't tested against others. For this record DFT relaxed all but the 64 held atoms of the slab's 160 (GeSi₁₁₁H₄₈), in a periodic cell of 15.37 by 15.37 Å at 90° (2.36 nm²) that is 27.5 Å high.", "dft": "Plane-wave PAW DFT in our DFT code, with a cutoff of 510 eV (around which the plane waves fade out), the single k-point (0.25, 0.25), Gaussian smearing of 0.02 eV and a dipole correction. Each gas is one molecule in a box, at the same cutoff. Structures were converged on r²SCAN+rVV10's own forces, to 0.03 eV/Å unless a doubt says otherwise, by our optimiser, in which a learned potential only chooses the next point. Each energy is then a single point with a search for lower electronic states, magnetic ones included. The values in HSE06-D3(BJ), rev-vdW-DF2, RPBE and ωB97M-V are such single points on r²SCAN+rVV10's structures, and not those methods' own minima or saddles. RPBE has no dispersion term, so can put a state that dispersion binds, as it does a large adsorbed molecule, far too high.", "search": "Paths were searched with the potential PET-MAD (PET-MAD-S 1.6, learned from r²SCAN without spin), with D3(BJ) added. From 1 choice of reacting atoms it relaxed 112 poses with the bonds half made, tried to climb from 16 of them to saddles, and drove the bonds from 10 other starts, and found 10 paths, repeats included. 2 of the lowest paths were then tried in DFT. The record gives one that runs downhill from the gas if there is one, and otherwise the lowest, preferring those without side reactions. Each saddle has a negative curvature in DFT, and was followed down on both sides. A lower path, or another reaction altogether, may exist. Any barrier between the gas and the path's start wasn't searched for in DFT.", "clusters": "A value “on a cluster” is the slab's in ωB97M-V, plus the named method's less ωB97M-V's on H10Cl4GeSi3Sn, which is cut from each structure around the reacting atoms, with H on its 8 cut bonds. A gas is its own cluster. Those runs are our DFT code's, all-electron and scalar-relativistic, with the functionals in x2c-TZVPPall with added diffuse functions, and with no counterpoise correction. CCSD(T) is on restricted Hartree–Fock orbitals, with a frozen core and frozen natural orbitals, in x2c-TZVPPall, and MP2 adds the step to x2c-QZVPPall with diffuse functions, without extrapolating. Whatever the cluster leaves out, such as most of a molecule's binding by dispersion, stays the hybrid's. As a test of the cut, the change from r²SCAN+rVV10 to ωB97M-V in the barrier differs by 0.02 eV between cluster and slab, or 2% of that value.", "zero_point_terms": "They are harmonic, from the vibrations of 11 atoms at and around the reacting bonds, with all the others held. Each is for r²SCAN+rVV10's own states, and needn't suit a method whose value is between others.", "warnings": "The optimiser's points go through the program's interface for dynamics, which can warn of a trajectory's energy whenever the search jumps to an unrelated structure. A real change of electronic state at a given structure shows against its single point, and is then listed as a doubt."}, "known_errors": ["This sort of step hasn't been checked against measurements. Where 17 of our saddles' energies from the gas were set against experiments, mostly for small molecules on silicon and metals, r²SCAN+rVV10 was off by 0.38 eV on average (70% of their mean size), and too low in 16. On the same structures the error was 0.30 eV (55%) in rev-vdW-DF2, 0.28 eV (51%) in RPBE.", "In 94 random steps of this kind, a second search with two to four times the tries found a path more than 0.1 eV lower, or one with no barrier, in 6, where barriers averaged 1.0 eV. Six slower ones hadn't ended, and neither search can find a mechanism that wasn't among its routes.", "On our structures, mostly of non-metals, VASP's single points repeated 133 of r²SCAN+rVV10's barriers to 0.008 eV on average (1% of their mean size), and 159 reaction energies to 0.012 eV (1%). A finer k-mesh moved such values by under 0.01 eV on average (under 1%), and by 0.17 eV at most.", "Energies are electronic ones, extrapolated to no smearing, with no zero-point, thermal or entropy terms and no spin–orbit coupling. They hold for this slab and coverage, and the slab's size wasn't varied for this case."], "doubts": ["Some of these results are doubtful; see the notes after them."], "reacting_bonds": {"site_and_mechanism": "the two bonds swap partners", "bonds_to_form": ["Sn161–Ge11", "Cl162–H159"], "bonds_to_break": ["Sn161–Cl162", "Ge11–H159"]}, "outcome": "One saddle was found on the path.", "values": [{"quantity": "barrier", "definition": "The energy of the saddle less that of the path's start.", "eV": {"r²SCAN+rVV10": 1.24, "CCSD(T) on a cluster": 1.59, "HSE06-D3(BJ)": 1.28, "rev-vdW-DF2": 1.11, "RPBE": 1.56, "ωB97M-V": 1.61}, "agreement": "The slab's 4 methods with dispersion span 0.50 eV, or 40% of r²SCAN+rVV10's value.", "zero_point_term_to_add_eV": {"r²SCAN+rVV10": -0.11}}, {"quantity": "saddle's energy from the gas", "definition": "The energy of the saddle less that of the reactants apart. It's negative where the saddle lies below the gas's level.", "eV": {"r²SCAN+rVV10": 0.87, "CCSD(T) on a cluster": 1.13, "HSE06-D3(BJ)": 0.72, "rev-vdW-DF2": 0.75, "RPBE": 1.95, "ωB97M-V": 1.13}, "agreement": "The slab's 4 methods with dispersion agree on the sign, and span 0.41 eV, or 47% of r²SCAN+rVV10's value. RPBE, without dispersion, has the same sign as r²SCAN+rVV10.", "zero_point_term_to_add_eV": {"r²SCAN+rVV10": -0.09}}, {"quantity": "reverse barrier", "definition": "The energy of the saddle less that of the path's end.", "eV": {"r²SCAN+rVV10": 1.64, "CCSD(T) on a cluster": 1.97, "HSE06-D3(BJ)": 1.8, "rev-vdW-DF2": 1.62, "RPBE": 1.85, "ωB97M-V": 1.97}, "agreement": "The slab's 4 methods with dispersion span 0.35 eV, or 21% of r²SCAN+rVV10's value.", "zero_point_term_to_add_eV": {"r²SCAN+rVV10": -0.1}}, {"quantity": "largest rise", "definition": "Each method's own largest rise from one state to a later one, between the reactants and the products, among the states that it calculated. In r²SCAN+rVV10 it's from the path's start to the saddle.", "eV": {"r²SCAN+rVV10": 1.24, "CCSD(T) on a cluster": 1.59, "HSE06-D3(BJ)": 1.28, "rev-vdW-DF2": 1.11, "RPBE": 1.95, "ωB97M-V": 1.61}, "agreement": "The slab's 4 methods with dispersion span 0.50 eV, or 40% of r²SCAN+rVV10's value.", "zero_point_term_to_add_eV": {"r²SCAN+rVV10": -0.11}}, {"quantity": "adsorption energy", "definition": "The energy of the path's start less that of the reactants apart. It's negative where the gas binds, before it reacts. Only places near the reacting sites were searched.", "eV": {"r²SCAN+rVV10": -0.37, "CCSD(T) on a cluster": -0.46, "HSE06-D3(BJ)": -0.55, "rev-vdW-DF2": -0.35, "RPBE": 0.4, "ωB97M-V": -0.48}, "agreement": "The slab's 4 methods with dispersion agree on the sign, and span 0.20 eV, or 54% of r²SCAN+rVV10's value. RPBE, without dispersion, has the opposite sign to r²SCAN+rVV10.", "zero_point_term_to_add_eV": {"r²SCAN+rVV10": 0.01}}, {"quantity": "reaction energy", "definition": "The energy of the products apart less that of the reactants apart. It's negative where the step releases energy. The surface after was relaxed from this path's end, and may not be in its lowest form.", "eV": {"r²SCAN+rVV10": -0.49, "CCSD(T) on a cluster": -0.6, "HSE06-D3(BJ)": -0.79, "rev-vdW-DF2": -0.61, "RPBE": 0.0, "ωB97M-V": -0.57}, "agreement": "The slab's 4 methods with dispersion agree on the sign, and span 0.30 eV, or 61% of r²SCAN+rVV10's value.", "zero_point_term_to_add_eV": {"r²SCAN+rVV10": -0.04}}, {"quantity": "reaction energy before anything leaves", "definition": "The energy of the path's end less that of the reactants apart.", "eV": {"r²SCAN+rVV10": -0.77, "CCSD(T) on a cluster": -0.84, "HSE06-D3(BJ)": -1.07, "rev-vdW-DF2": -0.86, "RPBE": 0.1, "ωB97M-V": -0.84}, "agreement": "The slab's 4 methods with dispersion agree on the sign, and span 0.30 eV, or 39% of r²SCAN+rVV10's value. RPBE, without dispersion, has the opposite sign to r²SCAN+rVV10.", "zero_point_term_to_add_eV": {"r²SCAN+rVV10": 0.01}}, {"quantity": "desorption energy of what leaves", "definition": "The energy of the products apart less that of the path's end. It includes the surface's relaxation afterwards, and no barrier to it was searched for.", "eV": {"r²SCAN+rVV10": 0.28, "CCSD(T) on a cluster": 0.24, "HSE06-D3(BJ)": 0.28, "rev-vdW-DF2": 0.26, "RPBE": -0.1, "ωB97M-V": 0.27}, "agreement": "The slab's 4 methods with dispersion agree on the sign, and span 0.02 eV, or 7% of r²SCAN+rVV10's value. RPBE, without dispersion, has the opposite sign to r²SCAN+rVV10.", "zero_point_term_to_add_eV": {"r²SCAN+rVV10": -0.04}}], "rate_constants": {"about": "log₁₀ of rates in s⁻¹ over one saddle at one site, by harmonic transition-state theory. Each takes its method's energies, and r²SCAN+rVV10's quantum vibrations of the atoms that the zero-point terms cover, with those under 50 cm⁻¹ raised to that. The spread is that of the methods with dispersion. It isn't the whole error, since tunnelling, other paths, anharmonic motion and the other atoms' entropy are left out. None is given where a barrier is too low for the theory, or from a molecule that the method binds by under 3kT. They haven't been checked against measurements, and aren't rates of growth or etching.", "tables": [{"of": "From the gas over the saddle. It's for a free site and an ideal gas at 1 Torr, and holds while adsorbed molecules mostly desorb again. None is given where they would mostly fill the site.", "rates": [{"celsius": 400, "log10_per_second": {"r²SCAN+rVV10": -4.5, "CCSD(T) on a cluster": -6.5, "HSE06-D3(BJ)": -3.5, "rev-vdW-DF2": -3.7, "RPBE": -12.7, "ωB97M-V": -6.5}, "spread_in_decades": 3.0}, {"celsius": 600, "log10_per_second": {"r²SCAN+rVV10": -2.9, "CCSD(T) on a cluster": -4.4, "HSE06-D3(BJ)": -2.1, "rev-vdW-DF2": -2.3, "RPBE": -9.2, "ωB97M-V": -4.5}, "spread_in_decades": 2.4}, {"celsius": 800, "log10_per_second": {"r²SCAN+rVV10": -1.9, "CCSD(T) on a cluster": -3.1, "HSE06-D3(BJ)": -1.2, "rev-vdW-DF2": -1.3, "RPBE": -7.0, "ωB97M-V": -3.1}, "spread_in_decades": 1.9}, {"celsius": 1000, "log10_per_second": {"r²SCAN+rVV10": -1.1, "CCSD(T) on a cluster": -2.2, "HSE06-D3(BJ)": -0.6, "rev-vdW-DF2": -0.7, "RPBE": -5.4, "ωB97M-V": -2.2}, "spread_in_decades": 1.6}]}, {"of": "From the path's start over the saddle. The molecule can desorb instead, so this doesn't rank gases by how readily they react.", "rates": [{"celsius": 400, "log10_per_second": {"r²SCAN+rVV10": 4.2, "CCSD(T) on a cluster": 1.6, "HSE06-D3(BJ)": 4.0, "rev-vdW-DF2": 5.2, "RPBE": null, "ωB97M-V": 1.5}, "spread_in_decades": 3.7}, {"celsius": 600, "log10_per_second": {"r²SCAN+rVV10": 6.3, "CCSD(T) on a cluster": 4.3, "HSE06-D3(BJ)": 6.1, "rev-vdW-DF2": 7.0, "RPBE": null, "ωB97M-V": 4.1}, "spread_in_decades": 2.9}, {"celsius": 800, "log10_per_second": {"r²SCAN+rVV10": 7.5, "CCSD(T) on a cluster": 5.9, "HSE06-D3(BJ)": 7.4, "rev-vdW-DF2": 8.2, "RPBE": null, "ωB97M-V": 5.8}, "spread_in_decades": 2.4}, {"celsius": 1000, "log10_per_second": {"r²SCAN+rVV10": 8.4, "CCSD(T) on a cluster": 7.1, "HSE06-D3(BJ)": 8.3, "rev-vdW-DF2": 9.0, "RPBE": null, "ωB97M-V": 7.0}, "spread_in_decades": 2.0}]}, {"of": "Backwards from the path's end over the saddle. The molecule can desorb instead, so this doesn't rank gases by how readily they react.", "rates": [{"celsius": 400, "log10_per_second": {"r²SCAN+rVV10": 0.3, "CCSD(T) on a cluster": -2.2, "HSE06-D3(BJ)": -0.9, "rev-vdW-DF2": 0.4, "RPBE": null, "ωB97M-V": -2.2}, "spread_in_decades": 2.6}, {"celsius": 600, "log10_per_second": {"r²SCAN+rVV10": 2.9, "CCSD(T) on a cluster": null, "HSE06-D3(BJ)": 2.0, "rev-vdW-DF2": null, "RPBE": null, "ωB97M-V": 1.0}}]}]}, "states": {"about": "All of these are r²SCAN+rVV10's, unless a key names another method. An atom's number is its place in the cell, and a bonded neighbour is any atom within about 1.3 times the sum of the covalent radii, which at a saddle can be a mere contact. Energies count from the surface before the step, with any arriving gas far away. An imaginary wavenumber is from DFT's curvature along a direction that the optimiser's model gave, so its size is a lower limit. Stiff vibrations are the harmonic ones above 1300 cm⁻¹, of the atoms around the reacting bonds alone. Bader's charges are left out where their basins were doubtful, and on a slab with covalent bonds between like atoms, where their signs can mislead. Löwdin's are on another scale, and are too positive by the electrons that their orbitals miss, as their mean shows. A slab's gap and edges are those of the whole thin slab at its k-points, surface states and underside included, so they aren't the material's own. Those points omit Γ, so they can overstate even the slab's gap, and serve only to compare states. Where a molecule has no bound empty level, its LUMO is a state of its box. The dipole is the whole cell's, and is positive where its positive end is on top.", "in_order": [{"state": "the surface before the step", "is": "a minimum", "lengths_Å": {"Ge11–H159": 1.54}, "stiff_vibrations_per_cm": [2064, 2160], "bonded_neighbours_Å": {"Ge11": "H159 1.54, Si23 2.39, Si27 2.39, Si12 2.45", "H159": "Ge11 1.54"}, "loewdin_charges_e": {"Ge11": 0.03, "H159": -0.01, "mean of all atoms": 0.04}, "gap_eV": {"r²SCAN+rVV10": 1.98, "HSE06-D3(BJ)": 2.44}, "band_edges_from_the_vacuum_eV": {"r²SCAN+rVV10": {"highest_filled": -5.37, "lowest_empty": -3.39}, "HSE06-D3(BJ)": {"highest_filled": -5.62, "lowest_empty": -3.18}}, "dipole_e_Å": 0.21}, {"state": "the arriving gas", "is": "a molecule of SnCl₄", "lengths_Å": {"Sn161–Cl162": 2.29}, "bonded_neighbours_Å": {"Sn161": "Cl162 2.29, Cl165 2.30, Cl163 2.30, Cl164 2.30", "Cl162": "Sn161 2.29"}, "loewdin_charges_e": {"Sn161": 1.33, "Cl162": -0.27, "mean of all atoms": 0.05}, "homo_lumo_gap_eV": {"r²SCAN+rVV10": 4.75, "HSE06-D3(BJ)": 5.72}}, {"state": "the path's start", "is": "a minimum", "energy_eV": -0.37, "lengths_Å": {"Sn161–Ge11": 4.28, "Cl162–H159": 3.05, "Sn161–Cl162": 2.3, "Ge11–H159": 1.54}, "stiff_vibrations_per_cm": [2059, 2161], "bonded_neighbours_Å": {"Ge11": "H159 1.54, Si23 2.39, Si27 2.39, Si12 2.44", "H159": "Ge11 1.54", "Sn161": "Cl162 2.30, Cl165 2.30, Cl164 2.30, Cl163 2.30", "Cl162": "Sn161 2.30"}, "loewdin_charges_e": {"Ge11": 0.05, "H159": -0.06, "Sn161": 1.3, "Cl162": -0.27, "mean of all atoms": 0.04}, "gap_eV": {"r²SCAN+rVV10": 1.42, "HSE06-D3(BJ)": 1.97}, "dipole_e_Å": 0.11}, {"state": "the saddle", "is": "a saddle", "energy_eV": 0.87, "lengths_Å": {"Sn161–Ge11": 2.9, "Cl162–H159": 1.83, "Sn161–Cl162": 2.61, "Ge11–H159": 1.75}, "angles_deg": {"Cl162–Sn161–Ge11": 79, "H159–Ge11–Sn161": 44, "Sn161–Cl162–H159": 51, "Ge11–H159–Cl162": 157}, "imaginary_wavenumber_per_cm": 748, "stiff_vibrations_per_cm": [2186], "bonded_neighbours_Å": {"Ge11": "H159 1.75, Si27 2.39, Si23 2.40, Si12 2.48, Sn161 2.90", "H159": "Ge11 1.75, Sn161 2.04", "Sn161": "H159 2.04, Cl165 2.32, Cl164 2.33, Cl163 2.40, Cl162 2.61, Ge11 2.90", "Cl162": "Sn161 2.61"}, "loewdin_charges_e": {"Ge11": -0.08, "H159": 0.11, "Sn161": 1.16, "Cl162": -0.36, "mean of all atoms": 0.04}, "gap_eV": {"r²SCAN+rVV10": 1.38, "HSE06-D3(BJ)": 1.85}, "dipole_e_Å": -0.45}, {"state": "the path's end", "is": "a minimum", "energy_eV": -0.77, "lengths_Å": {"Sn161–Ge11": 2.62, "Cl162–H159": 1.3, "Sn161–Cl162": 3.74, "Ge11–H159": 4.28}, "stiff_vibrations_per_cm": [2187, 2682], "bonded_neighbours_Å": {"Ge11": "Si27 2.40, Si23 2.40, Si12 2.45, Sn161 2.62", "H159": "Cl162 1.30", "Sn161": "Cl164 2.34, Cl163 2.35, Cl165 2.37, Ge11 2.62", "Cl162": "H159 1.30"}, "loewdin_charges_e": {"Ge11": -0.12, "H159": 0.25, "Sn161": 1.01, "Cl162": -0.21, "mean of all atoms": 0.04}, "gap_eV": {"r²SCAN+rVV10": 1.97, "HSE06-D3(BJ)": 2.42}, "dipole_e_Å": -0.34}, {"state": "the surface after the step", "is": "a minimum", "lengths_Å": {"Sn161–Ge11": 2.61}, "stiff_vibrations_per_cm": [2173], "bonded_neighbours_Å": {"Ge11": "Si23 2.39, Si27 2.39, Si12 2.45, Sn161 2.61", "Sn161": "Cl165 2.33, Cl164 2.35, Cl163 2.35, Ge11 2.61"}, "loewdin_charges_e": {"Ge11": -0.14, "Sn161": 1.03, "mean of all atoms": 0.04}, "gap_eV": {"r²SCAN+rVV10": 1.98, "HSE06-D3(BJ)": 2.43}, "band_edges_from_the_vacuum_eV": {"r²SCAN+rVV10": {"highest_filled": -5.83, "lowest_empty": -3.85}, "HSE06-D3(BJ)": {"highest_filled": -6.09, "lowest_empty": -3.66}}, "dipole_e_Å": -0.39}, {"state": "the leaving gas", "is": "a molecule of HCl", "lengths_Å": {"Cl162–H159": 1.28}, "stiff_vibrations_per_cm": [2974], "bonded_neighbours_Å": {"H159": "Cl162 1.28", "Cl162": "H159 1.28"}, "loewdin_charges_e": {"H159": 0.28, "Cl162": -0.19, "mean of all atoms": 0.05}, "homo_lumo_gap_eV": {"r²SCAN+rVV10": 7.77, "HSE06-D3(BJ)": 8.29}}]}, "structures": {"about": "Positions in Å of the reacting groups and the atoms that hold them, with the vacuum along +z. The slab is periodic in its plane, so two bonded atoms may be printed a cell apart. The minima and saddles are r²SCAN+rVV10's.", "the path's start": "Ge11 8.44 7.69 15.00; Si12 10.88 7.69 14.98; Si23 7.79 5.74 13.78; Si27 7.79 9.64 13.78; H159 7.94 7.69 16.46; Sn161 6.08 7.69 18.58; Cl162 8.18 7.70 19.50; Cl163 5.74 9.61 17.35; Cl164 5.74 5.76 17.37; Cl165 4.54 7.70 20.29", "the saddle": "Ge11 8.47 7.70 14.91; Si12 10.95 7.70 14.94; Si23 7.79 5.70 13.78; Si27 7.79 9.70 13.78; H159 8.91 7.23 16.54; Sn161 7.15 7.60 17.50; Cl162 9.23 6.09 17.94; Cl163 5.78 9.42 16.73; Cl164 5.67 5.81 17.30; Cl165 7.33 8.42 19.66", "the path's end": "Ge11 8.46 7.69 14.92; Si12 10.90 7.70 15.00; Si23 7.78 5.70 13.76; Si27 7.79 9.67 13.74; H159 9.55 6.52 18.88; Sn161 7.24 7.86 17.23; Cl162 9.97 5.49 18.21; Cl163 5.68 9.62 17.17; Cl164 5.94 6.00 17.79; Cl165 8.39 8.40 19.23"}, "notes_on_the_results": {"doubts": ["Another proposed path, which might be lower, came to nothing in DFT. It reacted in another way first."]}, "run_times": ["relaxations with the learned potential PET-MAD and D3(BJ) (160 atoms): 20 s on 8 vCPUs (Intel Xeon).", "search for the step's paths with the learned potential PET-MAD and D3(BJ) (165 atoms): 3,220 s on 16 vCPUs (Intel Xeon).", "r²SCAN+rVV10 relaxation in our DFT code, with the learned potential PET-MAD choosing the steps, 4 runs (160 to 165 atoms): 52 to 164 s each on 16 vCPUs (AMD EPYC, Intel Xeon).", "r²SCAN+rVV10 single point in our DFT code, with a search for lower electronic states, 7 runs (160 to 165 atoms): 114 to 448 s each on 16 vCPUs (AMD EPYC, Intel Xeon).", "r²SCAN+rVV10 relaxation of a molecule in our DFT code, with the learned potential PET-MAD choosing the steps, 2 runs (2 to 5 atoms): 12 to 28 s each on 8 vCPUs (AMD EPYC).", "r²SCAN+rVV10 single point of a molecule in our DFT code, with a search for lower electronic states, 2 runs (2 to 5 atoms): 16 to 24 s each on 8 vCPUs (AMD EPYC).", "r²SCAN+rVV10 search for saddles and their ends in our DFT code, with the learned potential PET-MAD choosing the steps (165 atoms): 2,945 s on 16 vCPUs (AMD EPYC).", "rev-vdW-DF2 single point of a molecule in our DFT code, with a search for lower electronic states, 2 runs (2 to 5 atoms): 15 to 18 s each on 8 vCPUs (AMD EPYC).", "RPBE single point of a molecule in our DFT code, with a search for lower electronic states, 2 runs (2 to 5 atoms): 8 to 10 s each on 8 vCPUs (AMD EPYC).", "HSE06-D3(BJ) single point of a molecule in our DFT code, with a search for lower electronic states, 2 runs (2 to 5 atoms): 18 to 21 s each on 8 vCPUs (AMD EPYC).", "ωB97M-V single point of a molecule in our DFT code, with a search for lower electronic states, 2 runs (2 to 5 atoms): 40 to 60 s each on 8 vCPUs (AMD EPYC).", "rev-vdW-DF2 single point in our DFT code, with a search for lower electronic states (160 atoms): 94 s on 16 vCPUs (AMD EPYC).", "RPBE single point in our DFT code, with a search for lower electronic states (160 atoms): 91 s on 16 vCPUs (AMD EPYC).", "HSE06-D3(BJ) single point in our DFT code, with a search for lower electronic states (160 atoms): 21 s on one H200.", "ωB97M-V single point in our DFT code, with a search for lower electronic states (160 atoms): 73 s on one H200.", "rev-vdW-DF2 single points on 4 structures in our DFT code, with a search for lower electronic states (165 atoms): 540 s on 16 vCPUs (Intel Xeon).", "RPBE single points on 4 structures in our DFT code, with a search for lower electronic states (165 atoms): 331 s on 16 vCPUs (AMD EPYC).", "HSE06-D3(BJ) single points on 4 structures in our DFT code, with a search for lower electronic states (165 atoms): 90 s on one H200.", "ωB97M-V single points on 4 structures in our DFT code, with a search for lower electronic states (165 atoms): 303 s on one H200.", "r²SCAN+rVV10 force constants by finite differences in our DFT code, 5 runs (160 to 165 atoms): 641 to 1,385 s each on 16 vCPUs (AMD EPYC, Intel Xeon).", "r²SCAN+rVV10 force constants by finite differences in our DFT code, 2 runs (2 to 5 atoms): 34 to 138 s each on 8 vCPUs (AMD EPYC).", "single points of a molecule or a capped cluster in HSE06-D3(BJ), ωB97M-V, r²SCAN+rVV10, in a triple-zeta basis, in our DFT code, 7 runs (2 to 19 atoms): 6 to 48 s each on 8 vCPUs (AMD EPYC, Intel Xeon).", "CCSD(T) of a molecule or a capped cluster in a triple-zeta basis, with MP2 in a quadruple-zeta one, in our DFT code, 2 runs (2 to 14 atoms): 4 to 48 s each on 8 vCPUs (AMD EPYC, Intel Xeon).", "CCSD(T) of a molecule or a capped cluster in a triple-zeta basis, with MP2 in a quadruple-zeta one, in our DFT code (5 atoms): 30 s on 16 vCPUs (AMD EPYC).", "CCSD(T) of a molecule or a capped cluster in a triple-zeta basis, with MP2 in a quadruple-zeta one, in our DFT code, 4 runs (17 to 19 atoms): 75 to 146 s each on 32 vCPUs (AMD EPYC, Intel Xeon)."]}